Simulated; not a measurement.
{"formula": "K2YUTe4", "space_group": "P2/m", "property": "Bader charges", "method": {"name": "r²SCAN+rVV10, with Bader's analysis of the density", "program": "our DFT code", "known_error": "In our tests on over 100 crystals, our DFT code's and VASP's mean charges of an element differed by 0.01 e in the median, and by about 0.3 e at most, in perchlorates, where our DFT code's match a calculation with all the electrons."}, "notes": ["A Bader charge is not an oxidation state: in a salt it's usually smaller, and in an alloy it also counts how the atoms share the space.", "Our own script averages the atoms' charges, and gives any maximum of the density on a bond between two like atoms of a non-metal or metalloid to those atoms.", "The values leave out spin–orbit coupling.", "The remaining notes are on the crystal's structure and ground state.", "A partly filled 5f shell has several states in r²SCAN, and a calculation can end in one that is up to 0.1 eV per atom above the lowest, with another gap and another ranking of the magnetic orders.", "The ground state's moments on uranium are the spins alone, without the orbital moments that spin–orbit coupling brings. The real moments on uranium, and their order, may be quite different, or they may vanish.", "Spin–orbit coupling, which is left out, splits the 5f bands of uranium, and may change the band gap markedly.", "r²SCAN+rVV10 can choose the wrong magnetic order, or give one to a crystal that really has none."], "caution": "The crystal's structure or ground state is in some doubt; see the notes after the results.", "values": {"mean_charges_e": {"K": 0.79, "Y": 1.88, "U": 1.72, "Te": -1.3}, "mean_basin_volumes_Å3": {"K": 22.3, "Y": 16.8, "U": 24.5, "Te": 50.6}}, "structure": {"cell": {"a": 7.858, "b": 4.53, "c": 8.511, "beta": 107.86}, "sites": [["K", "1a", 0, 0, 0], ["K", "1e", 0.5, 0.5, 0], ["Y", "1f", 0, 0.5, 0.5], ["U", "1g", 0.5, 0, 0.5], ["Te", "2m", 0.2315, 0, 0.7133], ["Te", "2n", 0.2543, 0.5, 0.2833]], "relaxed_in": "r²SCAN+rVV10", "starting_structure": "a calculated one from the Alexandria database"}, "ground_state": {"method": "r²SCAN+rVV10", "program": "our DFT code", "energy_above_hull_meV_per_atom": 3, "magnetic_order": "antiferromagnetic"}, "notes_on_the_results": {"notes": ["The remaining notes are on the crystal's structure and ground state.", "In r²SCAN+rVV10, a gap as narrow as this crystal's is often half the real one, or less."]}, "run_times": {"this_property": ["Our DFT code, r²SCAN+rVV10 single point with Bader charges (16 atoms, 72 k-points, spin-polarised): 7.8 min on 16 vCPUs (Intel Xeon)."]}}